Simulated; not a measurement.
{"title": "On fluorinated α-Al₂O₃(0001), with 10.2 F per nm², Zn(CH₃)₂ hands one CH₃ to one Al atom, and leaves with one of the surface's halogen atoms", "sort": "barrier of a ligand exchange", "process": "A model of a step in thermal atomic layer etching. Materials and reagents are varied systematically, so this pair needn't be a known or workable etch.", "equation": "F* + Zn(CH₃)₂ → CH₃* + ZnF(CH₃)", "notation": "A star marks what is bound to the surface. Each gas is the one written molecule, though some would condense or form dimers, as those of Al and Ga do strongly.", "surface": "fluorinated α-Al₂O₃(0001), with 10.2 F per nm². The reacting atom is one of the top Al atoms, chosen for its bonds to F. It starts with 2 O and 2 F as neighbours, of which 1 F is terminal. Only paths that hand the ligand to that atom were searched.", "series": [{"series": "On fluorides and fluorinated surfaces, Zn(CH₃)₂ hands one CH₃ to a metal atom, and leaves with one of the surface's halogen atoms", "what_changes": "the surface", "here": "fluorinated α-Al₂O₃(0001), with 10.2 F per nm²"}, {"series": "On surfaces of Al₂O₃ that end in a halide, Zn(CH₃)₂ hands one CH₃ to a metal atom, and leaves with one of the surface's halogen atoms", "what_changes": "the face or the site", "here": "fluorinated α-Al₂O₃(0001), with 10.2 F per nm²"}, {"series": "On fluorinated α-Al₂O₃(0001), with 10.2 F per nm², a reagent hands one CH₃ to one Al atom, and leaves with one of the surface's halogen atoms", "what_changes": "the reagent", "here": "Zn(CH₃)₂"}, {"series": "On fluorinated α-Al₂O₃(0001), with 10.2 F per nm², ZnL₂ hands one L to one Al atom, and leaves with one of the surface's halogen atoms", "what_changes": "the ligand L", "here": "CH₃"}], "method": {"slab": "The slab was cut from the bulk crystal, with 4 Al–O₃–Al layers, of which the lowest is held. Some of the top layer's O were each exchanged for two F, at places that were sought with the learned potential PET-MAD and ranked in r²SCAN+rVV10. Its back has the same ending, which is held too. For this record DFT relaxed all but the 42 held atoms of the slab's 154 (Al₅₆O₇₀F₂₈), in a periodic cell of 12.58 by 12.58 Å at 120° (1.37 nm²) that is 27.5 Å high.", "dft": "Plane-wave PAW DFT, with a cutoff of 570 eV (around which the plane waves fade out), the Γ point alone, Gaussian smearing of 0.02 eV and a dipole correction. Each gas is one molecule in a box, at the same cutoff. Structures were converged on r²SCAN+rVV10's own forces, to 0.03 eV/Å unless a doubt says otherwise, by our optimiser, in which a learned potential only chooses the next point. Each energy is then a single point with a search for lower electronic states, magnetic ones included. The values in HSE06-D3(BJ), rev-vdW-DF2, RPBE and ωB97M-V are such single points on r²SCAN+rVV10's structures, and not those methods' own minima or saddles. RPBE has no dispersion term, so can put a state that dispersion binds, as it does a large adsorbed molecule, far too high.", "search": "Paths were searched with the potential PET-MAD (PET-MAD-S 1.6, learned from r²SCAN without spin), with D3(BJ) added. From 30 choices of reacting atoms it relaxed 224 poses with the bonds half made, tried to climb from 44 of them to saddles, and drove the bonds from 20 other starts, and found 52 paths, repeats included. The choices were of these sorts: Zn goes to a terminal F of the same Al atom; Zn goes to a terminal F that isn't bonded to that Al atom; Zn goes to a bridging F of the same Al atom; Zn goes to a bridging F that isn't bonded to that Al atom. 3 of the lowest paths were then tried in DFT. The record gives one that runs downhill from the gas if there is one, and otherwise the lowest, preferring those without side reactions. Each saddle has a negative curvature in DFT, and was followed down on both sides. A lower path, or another reaction altogether, may exist. Any barrier between the gas and the path's start wasn't searched for in DFT. Where a path's products lie above its saddle, it was ranked mostly by their energy in the potential. The potential also searched for deeper bound states, from about 30 starts in which the ligand had already passed.", "zero_point_terms": "They are harmonic, from the vibrations of 14 atoms at and around the reacting bonds, with all the others held.", "warnings": "The optimiser's points go through the program's interface for dynamics, which can warn of a trajectory's energy whenever the search jumps to an unrelated structure. A real change of electronic state at a given structure shows against its single point, and is then listed as a doubt."}, "known_errors": ["This sort missed our check against the temperatures at which chlorosilanes begin to exchange Cl for F on fluoride powders, which tests only an order. Over 14 cases, the path's highest point over the free reagent in r²SCAN+rVV10 put 16 of 22 like pairs (73%) in the measured order, where the mark was 75% and chance gives 50%. No other reagent or sort of surface was tested. Si(CH₃)₄, which doesn't react, lay above SiCl₄ on 5 of the 5 fluorides that have both values, where the mark was 5 of 6. No single step's measured barrier was found.", "A search with twice the effort and another seed led DFT to a highest saddle or a product over 0.1 eV lower in 8 of 28 repeated cases (by up to 1.19 eV), and to another sort of outcome in 3. On bare oxides alone, it found a lower one in 4 of 7. A finer k-mesh changed 14 cases' energies by 0.003 eV on average (0.4% of their mean size), and by at most 0.01.", "Molecules and crystals passed our check of the changes between like cases, against measured or tabulated enthalpies, which include the vibrations that these energies lack. r²SCAN+rVV10's mean errors, with their shares of the enthalpies' mean size, were 0.17 eV (5%) for 19 sublimations of halides, 0.10 eV (9%) for 13 gaseous dimers and adducts, 0.31 eV (33%) for 9 gas reactions that each exchange two to four F for Cl (half of it from InF₃ alone) and 0.33 eV (35%) for 4 reactions that form gaseous acetylacetonates. In the first two groups its values mostly lie above the enthalpies. On r²SCAN+rVV10's structures the four shares were 4, 8, 50 and 52% in HSE06-D3(BJ); 11, 10, 39 and 46% in rev-vdW-DF2; 43, 42, 41 and 53% in RPBE; 4, 5, 35 and 24% in ωB97M-V.", "Energies are electronic ones, extrapolated to no smearing, with no zero-point, thermal or entropy terms and no spin–orbit coupling. They hold for this slab and coverage, and the slab's size wasn't varied for this case."], "reacting_bonds": {"site_and_mechanism": "Zn goes to a terminal F of the same Al atom", "bonds_to_form": ["C160–Al144", "Zn155–F153"], "bonds_to_break": ["Zn155–C160"], "bonds_free_to_break_or_stay": ["F153–Al144"]}, "outcome": "One saddle was found on the path. This path's largest rise is from the adsorbed complex to the products apart. Off this path, a larger rise is the leaving molecule's desorption (with any later settling of the surface), after the exchange, from the most strongly bound state that a separate search found.", "values": [{"quantity": "barrier", "definition": "The energy of the saddle less that of the adsorbed complex. The path itself starts 0.35 eV above the latter, and no barrier between those two was calculated.", "eV": {"r²SCAN+rVV10": 0.1, "HSE06-D3(BJ)": 0.1, "rev-vdW-DF2": 0.11, "RPBE": 0.18, "ωB97M-V": 0.09}, "agreement": "The slab's 4 methods with dispersion span 0.02 eV.", "zero_point_term_to_add_eV": {"r²SCAN+rVV10": 0.0}}, {"quantity": "saddle's energy from the gas", "definition": "The energy of the saddle less that of the reactants apart. It's negative where the saddle lies below the gas's level.", "eV": {"r²SCAN+rVV10": -0.59, "HSE06-D3(BJ)": -0.57, "rev-vdW-DF2": -0.33, "RPBE": 0.4, "ωB97M-V": -0.55}, "agreement": "The slab's 4 methods with dispersion agree on the sign, and span 0.26 eV, or 44% of r²SCAN+rVV10's value. RPBE, without dispersion, has the opposite sign to r²SCAN+rVV10.", "zero_point_term_to_add_eV": {"r²SCAN+rVV10": 0.04}}, {"quantity": "reverse barrier", "definition": "The energy of the saddle less that of the path's end.", "eV": {"r²SCAN+rVV10": 0.05, "HSE06-D3(BJ)": 0.04, "rev-vdW-DF2": 0.06, "RPBE": 0.04, "ωB97M-V": 0.07}, "agreement": "The slab's 4 methods with dispersion span 0.03 eV.", "zero_point_term_to_add_eV": {"r²SCAN+rVV10": 0.0}}, {"quantity": "largest rise", "definition": "Each method's own largest rise from one state to a later one, between the reactants and the products, among the path's states that it calculated. In r²SCAN+rVV10 it's from the adsorbed complex to the products apart.", "eV": {"r²SCAN+rVV10": 1.25, "HSE06-D3(BJ)": 1.16, "rev-vdW-DF2": 0.92, "RPBE": 0.54, "ωB97M-V": 1.17}, "agreement": "The slab's 4 methods with dispersion span 0.33 eV, or 26% of r²SCAN+rVV10's value.", "zero_point_term_to_add_eV": {"r²SCAN+rVV10": -0.04}}, {"quantity": "adsorption energy", "definition": "The energy of the adsorbed complex less that of the reactants apart. It's negative where the gas binds, before it reacts. Only places near the reacting sites were searched.", "eV": {"r²SCAN+rVV10": -0.69, "HSE06-D3(BJ)": -0.67, "rev-vdW-DF2": -0.44, "RPBE": 0.23, "ωB97M-V": -0.64}, "agreement": "The slab's 4 methods with dispersion agree on the sign, and span 0.25 eV, or 36% of r²SCAN+rVV10's value. RPBE, without dispersion, has the opposite sign to r²SCAN+rVV10.", "zero_point_term_to_add_eV": {"r²SCAN+rVV10": 0.04}}, {"quantity": "reaction energy", "definition": "The energy of the products apart less that of the reactants apart. It's negative where the step releases energy. The surface after was relaxed from this path's end, and may not be in its lowest form.", "eV": {"r²SCAN+rVV10": 0.56, "HSE06-D3(BJ)": 0.5, "rev-vdW-DF2": 0.49, "RPBE": 0.54, "ωB97M-V": 0.53}, "agreement": "The slab's 4 methods with dispersion agree on the sign, and span 0.07 eV, or 13% of r²SCAN+rVV10's value. RPBE, without dispersion, has the same sign as r²SCAN+rVV10.", "zero_point_term_to_add_eV": {"r²SCAN+rVV10": 0.0}}, {"quantity": "reaction energy before anything leaves", "definition": "The energy of the path's end less that of the reactants apart.", "eV": {"r²SCAN+rVV10": -0.63, "HSE06-D3(BJ)": -0.61, "rev-vdW-DF2": -0.39, "RPBE": 0.36, "ωB97M-V": -0.62}, "agreement": "The slab's 4 methods with dispersion agree on the sign, and span 0.24 eV, or 38% of r²SCAN+rVV10's value. RPBE, without dispersion, has the opposite sign to r²SCAN+rVV10.", "zero_point_term_to_add_eV": {"r²SCAN+rVV10": 0.05}}, {"quantity": "desorption energy of what leaves", "definition": "The energy of the products apart less that of the path's end. It includes the surface's relaxation afterwards, and no barrier to it was searched for.", "eV": {"r²SCAN+rVV10": 1.2, "HSE06-D3(BJ)": 1.1, "rev-vdW-DF2": 0.88, "RPBE": 0.18, "ωB97M-V": 1.15}, "agreement": "The slab's 4 methods with dispersion agree on the sign, and span 0.32 eV, or 27% of r²SCAN+rVV10's value. RPBE, without dispersion, has the same sign as r²SCAN+rVV10.", "zero_point_term_to_add_eV": {"r²SCAN+rVV10": -0.04}}, {"quantity": "energy of the deepest bound state that a separate search found", "definition": "From the reactants apart. The potential proposed it, and DFT relaxed it. The way into it wasn't calculated. In it the exchange is done, and the molecule that is to leave is still adsorbed. It has the bonds Al144–C160 1.92, Al145–F153 1.78, F152–Zn155 2.19, F153–Zn155 1.89 and Zn155–C156 1.90 Å.", "eV": {"r²SCAN+rVV10": -1.33, "HSE06-D3(BJ)": -1.29, "rev-vdW-DF2": -1.03, "RPBE": -0.3, "ωB97M-V": -1.32}, "agreement": "The slab's 4 methods with dispersion agree on the sign, and span 0.30 eV, or 23% of r²SCAN+rVV10's value. RPBE, without dispersion, has the same sign as r²SCAN+rVV10."}, {"quantity": "rise from that state", "definition": "The energy of the leaving gas and the surface after the step, less that state's. It is the leaving molecule's desorption (with any later settling of the surface), after the exchange, from the most strongly bound state that a separate search found. It matters only if the molecule reaches that state. The other values count from the path's own states.", "eV": {"r²SCAN+rVV10": 1.89, "HSE06-D3(BJ)": 1.79, "rev-vdW-DF2": 1.51, "RPBE": 0.84, "ωB97M-V": 1.85}, "agreement": "The slab's 4 methods with dispersion span 0.38 eV, or 20% of r²SCAN+rVV10's value."}], "rate_constants": {"about": "log₁₀ of rates in s⁻¹ over one saddle at one site, by harmonic transition-state theory. Each takes its method's energies, and r²SCAN+rVV10's quantum vibrations of the atoms that the zero-point terms cover, with those under 50 cm⁻¹ raised to that. The spread is that of the methods with dispersion. It isn't the whole error, since tunnelling, other paths, anharmonic motion and the other atoms' entropy are left out. None is given where a barrier is too low for the theory, or from a molecule that the method binds by under 3kT. They haven't been checked against measurements, and aren't rates of growth or etching.", "tables": [{"of": "From the gas over the saddle. It's for a free site and an ideal gas at 1 Torr, and holds while adsorbed molecules mostly desorb again. None is given where they would mostly fill the site. The products lie above this saddle, so the whole step can be far slower.", "rates": [{"celsius": 150, "log10_per_second": {"r²SCAN+rVV10": null, "HSE06-D3(BJ)": null, "rev-vdW-DF2": 3.9, "RPBE": -4.8, "ωB97M-V": null}}, {"celsius": 250, "log10_per_second": {"r²SCAN+rVV10": null, "HSE06-D3(BJ)": null, "rev-vdW-DF2": 3.3, "RPBE": -3.7, "ωB97M-V": null}}, {"celsius": 350, "log10_per_second": {"r²SCAN+rVV10": null, "HSE06-D3(BJ)": null, "rev-vdW-DF2": 3.0, "RPBE": -3.0, "ωB97M-V": null}}]}, {"of": "From the adsorbed complex over the saddle. The molecule can desorb instead, so this doesn't rank gases by how readily they react. The products lie above this saddle, so the whole step can be far slower.", "rates": [{"celsius": 150, "log10_per_second": {"r²SCAN+rVV10": 10.7, "HSE06-D3(BJ)": 10.7, "rev-vdW-DF2": 10.6, "RPBE": null, "ωB97M-V": 10.9}, "spread_in_decades": 0.3}, {"celsius": 250, "log10_per_second": {"r²SCAN+rVV10": 10.9, "HSE06-D3(BJ)": 10.9, "rev-vdW-DF2": 10.9, "RPBE": null, "ωB97M-V": 11.1}, "spread_in_decades": 0.2}, {"celsius": 350, "log10_per_second": {"r²SCAN+rVV10": 11.1, "HSE06-D3(BJ)": 11.1, "rev-vdW-DF2": 11.0, "RPBE": null, "ωB97M-V": 11.2}, "spread_in_decades": 0.2}]}, {"of": "Backwards from the path's end over the saddle. The molecule can desorb instead, so this doesn't rank gases by how readily they react.", "rates": [{"celsius": 150, "log10_per_second": {"r²SCAN+rVV10": 11.5, "HSE06-D3(BJ)": 11.5, "rev-vdW-DF2": 11.3, "RPBE": 11.5, "ωB97M-V": 11.2}, "spread_in_decades": 0.3}, {"celsius": 250, "log10_per_second": {"r²SCAN+rVV10": 11.6, "HSE06-D3(BJ)": 11.6, "rev-vdW-DF2": 11.4, "RPBE": 11.6, "ωB97M-V": 11.4}, "spread_in_decades": 0.2}, {"celsius": 350, "log10_per_second": {"r²SCAN+rVV10": 11.6, "HSE06-D3(BJ)": 11.7, "rev-vdW-DF2": 11.5, "RPBE": null, "ωB97M-V": 11.5}, "spread_in_decades": 0.2}]}]}, "notes": ["Where two minima follow each other on the path, the saddle between them wasn't located. They can differ in conformation or in bonding."], "states": {"about": "All of these are r²SCAN+rVV10's, unless a key names another method. An atom's number is its place in the cell, and a bonded neighbour is any atom within about 1.3 times the sum of the covalent radii, which at a saddle can be a mere contact. Energies count from the surface before the step, with any arriving gas far away. An imaginary wavenumber is from DFT's curvature along a direction that the optimiser's model gave, so its size is a lower limit. Stiff vibrations are the harmonic ones above 1300 cm⁻¹, of the atoms around the reacting bonds alone. A slab's gap and edges are those of the whole thin slab at its k-points, surface states and underside included, so they aren't the material's own. Where a molecule has no bound empty level, its LUMO is a state of its box. The dipole is the whole cell's, and is positive where its positive end is on top.", "in_order": [{"state": "the surface before the step", "is": "a minimum", "lengths_Å": {"F153–Al144": 1.63}, "bonded_neighbours_Å": {"Al144": "F153 1.63, F137 1.87, O130 1.75, O125 1.75", "F153": "Al144 1.63"}, "bader_charges_e": {"Al144": 2.6, "F153": -0.86}, "gap_eV": {"r²SCAN+rVV10": 6.53, "HSE06-D3(BJ)": 7.62}, "band_edges_from_the_vacuum_eV": {"r²SCAN+rVV10": {"highest_filled": -10.26, "lowest_empty": -3.73}, "HSE06-D3(BJ)": {"highest_filled": -11.18, "lowest_empty": -3.56}}, "dipole_e_Å": -0.01}, {"state": "the arriving gas", "is": "a molecule of ZnC₂H₆", "lengths_Å": {"Zn155–C160": 1.91}, "bonded_neighbours_Å": {"Zn155": "C160 1.91, C156 1.91", "C160": "H162 1.09, H161 1.09, H163 1.09, Zn155 1.91"}, "bader_charges_e": {"Zn155": 0.8, "C160": -0.37}, "homo_lumo_gap_eV": {"r²SCAN+rVV10": 5.91, "HSE06-D3(BJ)": 6.18}}, {"state": "the adsorbed complex", "is": "a minimum off the path, the lowest that was found with the gas whole, which may lie at another site", "energy_eV": -0.69, "lengths_Å": {"Zn155–C160": 1.9, "C156–Al144": 2.15, "Zn155–F151": 2.3}, "bonded_neighbours_Å": {"Al144": "F153 1.66, O130 1.79, O125 1.79, C156 2.15", "F151": "Al146 1.66, Zn155 2.30", "Zn155": "C160 1.90, C156 2.01, F151 2.30", "C156": "H157 1.09, H159 1.09, H158 1.09, Zn155 2.01, Al144 2.15", "C160": "H162 1.09, H163 1.09, H161 1.09, Zn155 1.90"}, "bader_charges_e": {"Al144": 2.57, "F151": -0.88, "Zn155": 0.93, "C156": -0.76, "C160": -0.35, "sum over the atoms from the gas": 0.09}, "gap_eV": {"r²SCAN+rVV10": 4.91, "HSE06-D3(BJ)": 5.62}, "dipole_e_Å": 0.92, "other_bonds_since_the_reactants": "Al144–C156 and F151–Zn155 formed, and F137–Al144 parted"}, {"state": "the path's start", "is": "a minimum", "energy_eV": -0.34, "lengths_Å": {"C160–Al144": 3.5, "Zn155–F153": 2.73, "Zn155–C160": 1.92, "F153–Al144": 1.64}}, {"state": "intermediate 1", "is": "a minimum", "energy_eV": -0.65, "lengths_Å": {"C160–Al144": 2.1, "Zn155–F153": 2.15, "Zn155–C160": 2.08, "F153–Al144": 1.71}, "other_bonds_since_the_reactants": "F137–Al144 parted"}, {"state": "the saddle", "is": "a saddle", "energy_eV": -0.59, "lengths_Å": {"C160–Al144": 1.99, "Zn155–F153": 1.9, "Zn155–C160": 2.52, "F153–Al144": 1.79}, "angles_deg": {"Zn155–C160–Al144": 78, "F153–Al144–C160": 92, "C160–Zn155–F153": 75, "Al144–F153–Zn155": 102}, "imaginary_wavenumber_per_cm": 28, "bonded_neighbours_Å": {"Al144": "O130 1.78, O125 1.79, F153 1.79, C160 1.99", "F153": "Al144 1.79, Zn155 1.90", "Zn155": "C156 1.89, F153 1.90", "C160": "H163 1.10, H162 1.10, H161 1.10, Al144 1.99"}, "bader_charges_e": {"Al144": 2.55, "F153": -0.83, "Zn155": 1.01, "C160": -0.78}, "gap_eV": {"r²SCAN+rVV10": 5.57, "HSE06-D3(BJ)": 6.35}, "dipole_e_Å": 1.07, "other_bonds_since_the_reactants": "F137–Al144 parted"}, {"state": "the path's end", "is": "a minimum", "energy_eV": -0.63, "lengths_Å": {"C160–Al144": 1.95, "Zn155–F153": 1.87, "Zn155–C160": 3.28, "F153–Al144": 1.84}, "bonded_neighbours_Å": {"Al144": "O130 1.79, O125 1.82, F153 1.84, C160 1.95", "F153": "Al144 1.84, Zn155 1.87", "Zn155": "F153 1.87, C156 1.90", "C160": "H163 1.09, H161 1.10, H162 1.10, Al144 1.95"}, "bader_charges_e": {"Al144": 2.53, "F153": -0.83, "Zn155": 1.05, "C160": -0.75}, "gap_eV": {"r²SCAN+rVV10": 5.02, "HSE06-D3(BJ)": 5.94}, "dipole_e_Å": 1.01, "other_bonds_since_the_reactants": "F137–Al144 parted"}, {"state": "the surface after the step", "is": "a minimum", "lengths_Å": {"C160–Al144": 1.91}, "stiff_vibrations_per_cm": [1439, 1441, 3017, 3094, 3096], "bonded_neighbours_Å": {"Al144": "O130 1.77, O125 1.78, C160 1.91, F137 1.94", "C160": "H163 1.09, H162 1.09, H161 1.09, Al144 1.91"}, "bader_charges_e": {"Al144": 2.51, "C160": -0.8}, "gap_eV": {"r²SCAN+rVV10": 5.51, "HSE06-D3(BJ)": 6.4}, "band_edges_from_the_vacuum_eV": {"r²SCAN+rVV10": {"highest_filled": -8.81, "lowest_empty": -3.3}, "HSE06-D3(BJ)": {"highest_filled": -9.52, "lowest_empty": -3.12}}, "dipole_e_Å": 0.32}, {"state": "the leaving gas", "is": "a molecule of ZnCH₃F", "lengths_Å": {"Zn155–F153": 1.73}, "stiff_vibrations_per_cm": [1451, 1452, 3040, 3125, 3126], "bonded_neighbours_Å": {"F153": "Zn155 1.73", "Zn155": "F153 1.73, C156 1.89"}, "bader_charges_e": {"F153": -0.72, "Zn155": 1.01}, "homo_lumo_gap_eV": {"r²SCAN+rVV10": 6.9, "HSE06-D3(BJ)": 7.4}}]}, "structures": {"about": "Positions in Å of the reacting groups and the atoms that hold them, with the vacuum along +z. The minima and saddles are r²SCAN+rVV10's. The slab is periodic in its plane, so two bonded atoms may be printed a cell apart.", "the path's start": "O125 6.85 0.43 14.74; O130 4.07 -0.04 14.77; F137 5.05 2.58 14.77; Al144 5.35 0.89 15.52; F153 5.20 1.34 17.09; Zn155 5.28 -0.80 18.78; C156 3.54 -0.72 19.57; H157 3.06 -1.70 19.61; H158 3.60 -0.32 20.58; H159 2.88 -0.06 18.99; C160 7.05 -0.88 18.03; H161 7.58 0.05 18.23; H162 7.62 -1.70 18.44; H163 7.05 -1.02 16.94", "the saddle": "O125 6.84 0.41 14.78; O130 4.06 -0.07 14.78; F137 5.09 2.69 14.65; Al144 5.39 0.48 15.84; F153 4.63 1.79 16.80; Zn155 3.74 0.82 18.17; C156 2.53 0.35 19.55; H157 2.25 -0.69 19.42; H158 3.01 0.49 20.52; H159 1.65 0.99 19.47; C160 5.66 -0.65 17.45; H161 5.88 -0.11 18.39; H162 4.92 -1.42 17.68; H163 6.59 -1.21 17.30", "the path's end": "O125 6.81 0.42 14.76; O130 4.05 -0.08 14.77; F137 5.10 2.70 14.66; Al144 5.36 0.49 15.86; F153 4.38 1.76 16.75; Zn155 3.10 1.29 18.04; C156 2.23 0.57 19.56; H157 1.95 -0.46 19.34; H158 2.90 0.59 20.42; H159 1.34 1.16 19.77; C160 5.76 -0.54 17.47; H161 6.00 0.12 18.31; H162 4.93 -1.17 17.80; H163 6.62 -1.21 17.37", "the deeper bound state": "O125 6.86 0.42 14.74; O130 4.07 -0.05 14.77; F137 5.04 2.57 14.80; Al144 5.36 0.86 15.57; Al145 0.91 2.10 15.79; F152 1.59 -1.90 17.07; F153 1.00 0.70 16.90; Zn155 0.27 -0.52 18.13; C156 -0.60 -1.27 19.64; H157 -1.36 -0.59 20.01; H158 -1.08 -2.20 19.33; H159 0.13 -1.49 20.43; C160 5.33 1.13 17.47; H161 4.38 1.57 17.80; H162 5.45 0.19 18.02; H163 6.13 1.80 17.80"}, "run_times": ["search for a molecule's low forms with the learned potential OrbMol-v2, 2 runs (6 to 9 atoms): 13 to 14 s each on 8 vCPUs (AMD EPYC, Intel Xeon).", "search for the step's paths with the learned potential PET-MAD and D3(BJ) (163 atoms): 7,972 s on 16 vCPUs (AMD EPYC).", "r²SCAN+rVV10 relaxation, with the learned potential PET-MAD choosing the steps, 11 runs (154 to 163 atoms): 108 to 509 s each on 16 vCPUs (AMD EPYC, Intel Xeon).", "r²SCAN+rVV10 single point, with a search for lower electronic states, 14 runs (154 to 163 atoms): 59 to 292 s each on 16 vCPUs (AMD EPYC, AMD EPYC 9755, Intel Xeon, Intel Xeon 6975P-C).", "r²SCAN+rVV10 relaxation of a molecule in the DFT code, with the learned potential PET-MAD choosing the steps, 3 runs (6 to 9 atoms): 24 to 36 s each on 8 vCPUs (AMD EPYC).", "r²SCAN+rVV10 single point of a molecule in the DFT code, with a search for lower electronic states, 5 runs (6 to 9 atoms): 26 to 43 s each on 8 vCPUs (AMD EPYC, AMD EPYC 9755).", "r²SCAN+rVV10 search for saddles and their ends in the DFT code, with the learned potential PET-MAD choosing the steps (163 atoms): 7,174 s on 16 vCPUs (Intel Xeon).", "rev-vdW-DF2 single point of a molecule in the DFT code, with a search for lower electronic states, 4 runs (6 to 9 atoms): 17 to 29 s each on 8 vCPUs (AMD EPYC).", "RPBE single point of a molecule in the DFT code, with a search for lower electronic states, 4 runs (6 to 9 atoms): 9 to 16 s each on 8 vCPUs (AMD EPYC).", "HSE06-D3(BJ) single point of a molecule in the DFT code, with a search for lower electronic states, 4 runs (6 to 9 atoms): 26 to 40 s each on 8 vCPUs (AMD EPYC).", "ωB97M-V single point of a molecule in the DFT code, with a search for lower electronic states, 2 runs (6 to 9 atoms): 41 to 161 s each on 8 vCPUs (AMD EPYC, Intel Xeon).", "rev-vdW-DF2 single point, with a search for lower electronic states, 4 runs (154 to 163 atoms): 57 to 197 s each on 16 vCPUs (AMD EPYC, Intel Xeon).", "RPBE single point, with a search for lower electronic states, 4 runs (154 to 163 atoms): 25 to 48 s each on 16 vCPUs (AMD EPYC).", "HSE06-D3(BJ) single point, with a search for lower electronic states, 3 runs (154 to 157 atoms): 15 to 18 s each on one H200.", "ωB97M-V single point, with a search for lower electronic states, 3 runs (154 to 157 atoms): 22 to 31 s each on one H200.", "rev-vdW-DF2 single points on 4 structures in the DFT code, with a search for lower electronic states (163 atoms): 355 s on 16 vCPUs (AMD EPYC 9755).", "RPBE single points on 4 structures in the DFT code, with a search for lower electronic states (163 atoms): 274 s on 16 vCPUs (AMD EPYC 9755).", "HSE06-D3(BJ) single points on 4 structures in the DFT code, with a search for lower electronic states (163 atoms): 82 s on one H100.", "ωB97M-V single points on 4 structures in the DFT code, with a search for lower electronic states (163 atoms): 192 s on one H100.", "r²SCAN+rVV10 force constants by finite differences in the DFT code, 5 runs (154 to 163 atoms): 257 to 1,484 s each on 16 vCPUs (AMD EPYC, AMD EPYC 9755, Intel Xeon).", "r²SCAN+rVV10 force constants by finite differences in the DFT code, 2 runs (6 to 9 atoms): 127 to 254 s each on 8 vCPUs (AMD EPYC, Intel Xeon).", "search for bound states with the learned potential PET-MAD and D3(BJ) (163 atoms): 483 s on 16 vCPUs (AMD EPYC).", "HSE06-D3(BJ) single point, with a search for lower electronic states (163 atoms): 21 s on one H100.", "ωB97M-V single point, with a search for lower electronic states (163 atoms): 34 s on one H100.", "search for low forms with the learned potential PET-MAD and D3(BJ) (157 atoms): 2,343 s on 16 vCPUs (AMD EPYC).", "r²SCAN+rVV10 relaxation of a molecule in the DFT code, with the learned potential OrbMol-v2 choosing the steps, 2 runs (6 to 9 atoms): 19 to 20 s each on 16 vCPUs (AMD EPYC).", "a run of the DFT code that needed more memory, 2 runs (6 to 9 atoms): 49 to 50 s each on 8 vCPUs (AMD EPYC).", "ωB97M-V single point of a molecule in the DFT code, with a search for lower electronic states, 2 runs (6 to 9 atoms): 17 to 18 s each on one H200."]}